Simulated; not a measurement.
{"formula": "Y2NiRh3Ge4", "space_group": "P-4m2", "property": "plasma frequency and Fermi velocity", "method": {"name": "r²SCAN", "program": "The DFT code and BoltzTraP2 26.3.1", "known_error": "In our tests on 28 metals, its plasma frequencies missed the measured ones by 13% in the median and were mostly too high, most of all in the magnets Fe and FeSn, at 1.7 and 2.6 times the measured."}, "notes": ["BoltzTraP2 interpolated the bands from 5184 irreducible k-points. The sums over the Fermi surface are at 300 K, without spin–orbit coupling. The plasma frequency is Drude's, unscreened. All electrons are taken to have one mean free path λ, which isn't calculated. Correlations that make electrons heavier are left out.", "These are the figures of the magnetic order that is given, and can change much with that order.", "The remaining notes are on the crystal's structure and ground state.", "r²SCAN can give a metal moments that are too large, or that the real one lacks, and can choose the wrong order."], "caution": "The crystal's structure or ground state is in some doubt; see the notes after the results.", "structure": {"cell": {"a": 4.089, "c": 10.219}, "sites": [["Y", "2g", 0, 0.5, 0.2464], ["Ni", "1a", 0, 0, 0], ["Rh", "1b", 0.5, 0.5, 0], ["Rh", "1c", 0.5, 0.5, 0.5], ["Rh", "1d", 0, 0, 0.5], ["Ge", "2g", 0, 0.5, 0.63], ["Ge", "2g", 0, 0.5, 0.8752]], "relaxed_in": "r²SCAN", "starting_structure": "a calculated one, made by putting other elements into a structure from the Materials Project or the Crystallography Open Database and relaxing it with the learned potential PET-OMat"}, "values": {"plasma_frequency_eV": 3.73, "rms_fermi_velocity_1e5_m_per_s": 4.6, "resistivity_times_mean_free_path_1e-16_ohm_m2": 18.1, "lowest_plasma_frequency_eV": 3.24, "highest_plasma_frequency_eV": 4.56, "resistivity_times_mean_free_path_along_best_axis_1e-16_ohm_m2": 13.7, "resistivity_times_mean_free_path_along_worst_axis_1e-16_ohm_m2": 21.6, "spin_polarisation_of_current_percent": 8}, "ground_state": {"method": "r²SCAN", "program": "dft", "energy_above_hull_meV_per_atom": 19, "magnetic_order": "ferromagnetic", "kind_of_order_is_decided_in_this_method": false}, "notes_on_the_results": {"notes": ["The plasma frequency is 3.24 eV in the ab plane and 4.56 along c, with a root mean square of 3.73.", "The resistivity times λ is 21.6 × 10⁻¹⁶ Ω m² in the ab plane and 13.7 along c, with a harmonic mean of 18.1.", "The mean plasma frequency is 2.74 eV for the majority spin and 2.54 eV for the minority spin, which add in squares. In these sums the two spins have 0.19 and 0.24 states per eV and atom, with root-mean-square velocities of 5.03 and 4.22 × 10⁵ m/s. With one relaxation time, the current's spin polarisation is 8%, in favour of the majority spin.", "The remaining notes are on the crystal's structure and ground state.", "The magnetic order is undecided, since the lowest states are too close to rank with confidence."]}, "run_times": {"this_property": ["r²SCAN single point with band energies, 21 runs (10 atoms, 576 k-points, spin-polarised): from 26 s (bands at 56 k-points) to 1.9 min (bands at 648 k-points) on 16 vCPUs, summing to 22 min.", "BoltzTraP2, band interpolation and Boltzmann transport, 5 runs (10 atoms, 11 bands): from 5 s (56 irreducible k-points) to 29 s (1,956 irreducible k-points) on 4 vCPUs (Intel Xeon), summing to 58 s.", "BoltzTraP2, band interpolation and Boltzmann transport (10 atoms, 11 bands, 5,184 irreducible k-points): 2.3 min on 32 vCPUs (AMD EPYC).", "Together these used 7.1 vCPU-hours."]}}